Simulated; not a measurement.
{"formula": "ZnS", "space_group": "F-43m", "property": "the optical frequencies, with the atoms that move in each", "method": {"name": "lattice dynamics at Γ, starting from the crystal as relaxed in r²SCAN0", "program": "our DFT code", "run_in": "r²SCAN0", "as_run": ["Our DFT code calculated the vibrations at Γ by perturbation theory in r²SCAN0, for the relaxed crystal."], "in_general": "The harmonic frequencies at the zone centre of the primitive cell are calculated in the ground state's own method and magnetic order, for a metal or an insulator. They leave out the longitudinal shift, anharmonicity and the rest of the zone, so they can't show that a crystal is stable. Against 15 or more crystals' measurements, r²SCAN's and HSE06's highest frequency was typically 2 or 3% off, more if soft. Our DFT code gives the force constants, or VASP the forces on displaced atoms, from which our own scripts take them. The scripts impose the crystal's symmetry and the acoustic sum rule, and find the modes."}, "notes": ["Our DFT code calculated the vibrations at Γ by perturbation theory in r²SCAN0, for the relaxed crystal."], "structure": {"cell": {"a": 5.393}, "sites": [["Zn", "4a", 0, 0, 0], ["S", "4c", 0.25, 0.25, 0.25]], "relaxed_in": "r²SCAN0", "starting_structure": "a measured one from the Crystallography Open Database"}, "values": {"lowest_optical_vibration_at_Γ_in_cm⁻¹": 279, "highest_vibration_at_Γ_without_the_longitudinal_shift_in_cm⁻¹": 279}, "notes_on_the_results": {"notes": ["Optical vibrations at Γ in cm⁻¹: 279 (×3). Its kinetic energy is 67% S and 33% Zn. In a polar crystal these are the transverse frequencies.", "Each element's frequency in cm⁻¹, if one of its atoms moved in every primitive cell, all in step, with the other atoms held, as a root mean square over sites and directions: Zn 160 and S 228. That leaves out the forces between an atom and its own copies, the nearest 3.8 Å away, so an atom that moved alone could be far faster. The root mean square of all the frequencies at Γ, with the three acoustic ones as zero, is 197 cm⁻¹."]}, "run_times": {"this_calculation": ["Our DFT code, r²SCAN0 DFPT Γ-point phonons with their ground state (2 atoms, 7×7×7 k-mesh): 50 s on 16 vCPUs (Intel Xeon)."]}}